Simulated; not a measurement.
{"reaction": "BBr3(SMe2) → BBr3 + Me2S", "what": "Loss of SMe2 from tribromo(dimethyl sulfide)boron as a neutral molecule, in the gas", "ligands": {"SMe2": "dimethyl sulfide"}, "about": "Each species is calculated as one uncharged molecule in vacuum, in its lowest form found, whatever its form in a real solid, liquid or vapour. Molecules are chosen to fill series, and some have never been made.", "series": ["Loss of SMe2 from MBr3(SMe2) as a neutral molecule, in the gas", "Loss of L from BBr3L as a neutral molecule, in the gas", "Loss of SMe2 from B(SMe2)Z3 as a neutral molecule, in the gas"], "method": {"program": "The DFT code, in Gaussian basis sets, with all electrons and scalar relativity (X2C).", "structures": "Shapes, conformers and spins were searched with the learned potential OrbMol-v2. The lowest few of each spin were then relaxed in PBE0-D3(BJ), which also gave the harmonic vibrations. That used x2c-TZVPPall on C and H, and the energies' basis on other atoms.", "energies": "Single points on those structures, each with a search for lower electronic states, in x2c-TZVPPall (quadruple zeta from K on) with added diffuse functions, and with no counterpoise correction. Open shells are unrestricted, and so is a singlet where that lowers it. Each species has the spin that is lowest in ωB97M-V, which is the main method. ωB97M(2) is a double hybrid.", "CCSD(T)": "On restricted Hartree–Fock orbitals, in x2c-TZVPPall, plus MP2's change on going to x2c-QZVPPall with added diffuse functions. Hf to Hg instead have cc-pwCVTZ-PP and cc-pwCVQZ-PP, with core potentials. The valence is correlated, with any shells just under it, and the rest is frozen. It isn't extrapolated to a complete basis.", "thermal_terms": "An ideal gas at 1 bar, of rigid rotors with PBE0-D3(BJ)'s unscaled harmonic vibrations. The entropy of modes under about 100 cm⁻¹ is damped by Grimme's formula. Only one conformer counts, so entropies and free energies of floppy molecules are rough. All the methods share these terms, and the spin–orbit shift.", "charges_and_bond_orders": "Intrinsic charges and spin populations come from the DFT code's own form of intrinsic atomic orbitals, and bond orders are Wiberg–Mayer indices in similar orbitals.", "spin_orbit_coupling": "Only degenerate radicals' first-order lowering is counted, from their PBE0 orbitals, or for a free atom from the DFT code's built-in PBE atom."}, "check_against_measurements": "On 25 measured binding enthalpies of neutral ligands (mostly CO on transition metals, and amines and ethers on group 13), ωB97M-V is off by a mean of 13 kJ/mol (12%), and misses the marks that were set beforehand. Its changes between like molecules are 52% off, and 23 of the 27 clear ones have the right sign. The other methods' mean errors are PBE0-D3(BJ) 14% (a miss), r²SCAN-D4 17% (a miss), ωB97M(2) 27% (a miss), CCSD(T) 9.9% on 18. CCSD(T)'s leaves out 2 cases with a free Cu atom or opposed spins, withheld by a rule made after this check showed that such values can be far off.", "check_of_the_search": "Of 139 random reactions that were searched again, with 2.5 times the effort and other random starts, 0 of 263 species and 2 of 32 saddles came out over 4 kJ/mol lower. The largest fall in a barrier was 41 kJ/mol (13%). The reaction enthalpies moved by a mean of 0.1 kJ/mol (0.04%). That leaves out 1 whose repeat hadn't ended.", "products_less_reactants": {"enthalpy_at_298_K_kJ_per_mol": {"ωB97M-V": 80.4, "PBE0-D3(BJ)": 90.0, "r²SCAN-D4": 80.5, "ωB97M(2)": 82.8, "CCSD(T)": 82.0}, "agreement": "The 5 values agree on its sign. They span 10 kJ/mol, or 12% of ωB97M-V's.", "its_parts_kJ_per_mol": {"ωB97M-V electronic energy": 86.7, "spin–orbit shift": 0.0, "PBE0-D3(BJ) zero-point energy": -6.4, "heating to 298 K": 0.1}, "PBE0-D3(BJ)_entropy_at_298_K_J_per_mol_K": 166, "ωB97M-V_Gibbs_energy_at_1_bar_kJ_per_mol": {"298 K": 31, "500 K": -4, "700 K": -37}, "D3(BJ)_dispersion's_part_of_PBE0's_value_kJ_per_mol": 22.7}, "the_broken_bond_in_PBE0-D3(BJ)": {"ligand": "SMe2", "distances_Å": {"B–S": 1.964}, "bond_order": 0.81, "relaxed_force_constant_N_per_m": 138, "ligand's_intrinsic_charge_e": 0.6, "ligand's_Bader_charge_e": 0.16, "electronic_energy_to_part_the_unrelaxed_fragments_kJ_per_mol": 189, "their_relaxation_afterwards_kJ_per_mol": {"the rest": -89, "the ligand": -3}}, "ceilings_on_the_rate": {"method": "A rough ceiling, as no path was searched: the equilibrium constant, times the rate at which the two products would rejoin if every collision of hard spheres 5 Å across did so, and at most kT/h. A barrier to rejoining, a change of spin or the need to line up makes the real rate lower, perhaps by powers of ten. It's the forward rate alone, in the high-pressure limit, so a small molecule at a reactor's pressure can be far slower, and a surface far faster. The rates aren't checked against measurements, and an error of 10 kJ/mol changes one 8-fold at 300 °C. The methods share their entropies, whose error can be tenfold too, and isn't in the spread.", "200 °C": {"log10_of_the_rate_per_s": {"ωB97M-V": 9.6, "PBE0-D3(BJ)": 8.6, "r²SCAN-D4": 9.6, "ωB97M(2)": 9.4, "CCSD(T)": 9.4}, "spread_across_methods_in_powers_of_ten": 1.1, "in_ωB97M-V": {"set_by": "the products' parting", "ΔH_kJ_per_mol": 78, "log10_of_the_prefactor_of_exp(−ΔH/RT)_per_s": 18.2}}, "300 °C": {"log10_of_the_rate_per_s": {"ωB97M-V": 11.1, "PBE0-D3(BJ)": 10.3, "r²SCAN-D4": 11.1, "ωB97M(2)": 10.9, "CCSD(T)": 11.0}, "spread_across_methods_in_powers_of_ten": 0.9, "in_ωB97M-V": {"set_by": "the products' parting", "ΔH_kJ_per_mol": 76, "log10_of_the_prefactor_of_exp(−ΔH/RT)_per_s": 18.1}}, "400 °C": {"log10_of_the_rate_per_s": {"ωB97M-V": 12.2, "PBE0-D3(BJ)": 11.4, "r²SCAN-D4": 12.2, "ωB97M(2)": 12.0, "CCSD(T)": 12.1}, "spread_across_methods_in_powers_of_ten": 0.7, "in_ωB97M-V": {"set_by": "the products' parting", "ΔH_kJ_per_mol": 74, "log10_of_the_prefactor_of_exp(−ΔH/RT)_per_s": 18.0}}}, "species": [{"species": "BBr3(SMe2)", "name": "tribromo(dimethyl sulfide)boron", "formula": "C2H6BBr3S", "spin": "singlet", "starts_relaxed": {"by the learned potential": 32, "by DFT, until clearly higher": 1}, "in_PBE0-D3(BJ)": {"bonds_to_the_centre": [{"ligand": "Br", "count": 3, "distances_Å": {"B–Br": 1.989}, "bond_order": 0.99, "relaxed_force_constant_N_per_m": 190, "ligand's_intrinsic_charge_e": -0.15}, {"ligand": "SMe2", "count": 1, "distances_Å": {"B–S": 1.964}, "bond_order": 0.81, "relaxed_force_constant_N_per_m": 138, "ligand's_intrinsic_charge_e": 0.6}], "angles_degrees": {"Br–B–Br": [113, 114], "Br–B–S": [103, 110]}, "centre's_charge_e": {"intrinsic": -0.17, "Bader": 1.51}, "dipole_moment_D": 6.13, "highest_filled_level_eV": -7.4, "orbital_gap_eV": 6.81, "zero_point_energy_kJ_per_mol": 221.0, "entropy_at_298_K_J_per_mol_K": 441, "strongest_harmonic_infrared_bands_[cm⁻¹,km/mol]": [[607, 77], [682, 285], [1003, 17], [1058, 19], [1469, 19]], "atoms_Å": "B 0.000 0.000 0.000; Br 0.528 1.787 -0.694; Br -1.897 -0.453 -0.383; Br 0.512 -0.274 1.901; C 0.706 -1.059 -2.676; S 0.993 -1.407 -0.944; C 2.707 -0.917 -0.786; H 0.959 -0.020 -2.884; H -0.352 -1.233 -2.858; H 1.309 -1.746 -3.267; H 3.315 -1.604 -1.372; H 2.958 -0.998 0.270; H 2.823 0.112 -1.123"}}, {"species": "BBr3", "name": "boron tribromide", "formula": "BBr3", "spin": "singlet", "starts_relaxed": {"by the learned potential": 16, "by DFT, until clearly higher": 3}, "in_PBE0-D3(BJ)": {"bonds_to_the_centre": [{"ligand": "Br", "count": 3, "distances_Å": {"B–Br": 1.894}, "bond_order": 1.24, "relaxed_force_constant_N_per_m": 291, "ligand's_intrinsic_charge_e": 0.02}], "angles_degrees": {"Br–B–Br": [120]}, "centre's_charge_e": {"intrinsic": -0.05, "Bader": 1.67}, "dipole_moment_D": 0.0, "highest_filled_level_eV": -8.27, "orbital_gap_eV": 6.2, "zero_point_energy_kJ_per_mol": 15.8, "entropy_at_298_K_J_per_mol_K": 324, "strongest_harmonic_infrared_bands_[cm⁻¹,km/mol]": [[834, 570]], "atoms_Å": "B 0.000 0.000 0.000; Br 0.045 -1.893 -0.015; Br -1.156 0.911 1.192; Br 1.111 0.983 -1.178"}}, {"species": "Me2S", "name": "dimethyl sulfide", "formula": "C2H6S", "smiles": "CSC", "spin": "singlet"}], "run_times": ["search over shapes, conformers and spins, with the learned potential OrbMol-v2, 3 runs (4 to 13 atoms): 14 to 57 s each on 4 vCPUs (AMD EPYC).", "PBE0-D3(BJ) relaxations and vibrations, in the DFT code (13 atoms): 270 s on 8 vCPUs (AMD EPYC).", "single points in four functionals, with PBE0's charges and bond orders, in the DFT code (13 atoms): 168 s on 8 vCPUs (AMD EPYC).", "PBE0-D3(BJ) relaxations and vibrations, in the DFT code, 2 runs (4 to 9 atoms): 12 to 361 s each on 4 vCPUs (AMD EPYC).", "single points in four functionals, with PBE0's charges and bond orders, in the DFT code, 2 runs (4 to 9 atoms): 29 to 73 s each on 4 vCPUs (AMD EPYC).", "CCSD(T) in a triple-zeta basis, and MP2 in a quadruple-zeta one, in the DFT code (13 atoms): 419 s on 16 vCPUs (AMD EPYC).", "CCSD(T) in a triple-zeta basis, and MP2 in a quadruple-zeta one, in the DFT code, 2 runs (4 to 9 atoms): 10 to 27 s each on 8 vCPUs (AMD EPYC).", "PBE0-D3(BJ) single points of the two unrelaxed fragments, in the DFT code (4 atoms): 13 s on 4 vCPUs (AMD EPYC)."]}